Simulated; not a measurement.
{"material": "amorphous Y₀.₆Mg₀.₄O₁.₃ on GaN", "family": "amorphous insulators on GaN and silicon carbide", "design": {"channel": "GaN", "host": "Y", "guest": "Mg", "share": 0.4, "nitrogen": 0}, "what": "one cell of amorphous Y₀.₆Mg₀.₄O₁.₃", "formula": "Mg19Y28O61", "method": "Quenched from the melt with the learned potential PET-MAD, which also gave the vibrations, and relaxed with its cell in r²SCAN (our DFT code). The gap with vibrations is from one snapshot, so its difference from the gap at rest is noisy. A gap is at Γ. It passes over one filled level for every 20 anions, and up to as many empty ones that are spread over fewer than ten atoms. The optical permittivity is from r²SCAN in VASP.", "check_against_measurements": {"summary": "Barriers for holes were compared with 18 photoemission values from three groups, mostly of simple oxides on GaN. A change of insulator within one group's values was 0.63 eV off, against 1.03 eV for predicting no change, but among the metal oxides alone it was hardly better than predicting no change. Barriers for electrons failed the same check (1.6 eV off, no better than no change), and oxynitrides, the interface's own dipole and the other properties are unchecked.", "properties": {"barrier for holes": {"bar": "missed, with an error in a change of 0.63 eV, where 0.5 was allowed and predicting no change gives 1.03", "least_change_taken_as_resolved": "0.65 eV"}}, "failed": {"barrier for electrons": "an error in a change of 1.63 eV, against a bar of 0.50 and 1.60 for predicting no change"}}, "known_limit": "Against 12 measured cases on GaN and SiC, ten of this method's conduction edges were within about 0.8 eV, as often high as low. MgO's was about 3 eV too low, and that of an oxide of Al and Ti 1.5 eV too high. So a change in the barrier for electrons between insulators was no better than predicting none.", "caveats": ["By our own rule, a cell is partly crystallised if its cations' strongest Bragg peak is over half a perfect crystal's. Glassy ones have 0.15 to 0.4 of it, and some lie between.", "The hybrid's gaps of these glasses can miss those of real films by about 2 eV either way. Silica's is 9.9 eV against a measured 8.9 (Afanas'ev and Stesmans, 2000), and MgO's barriers on GaN are 2.3 eV for holes and 0.1 for electrons, against a measured 1.2 and 2.8 (Supardan and colleagues, 2019)."], "quench_ps": 13.8, "partly_crystallised": false, "density_g_cm3": 4.346, "optical_permittivity_zz": 3.515, "gap_ev": {"r2scan": 3.824, "hse06": 4.787, "dielectric_dependent_pbe0": 5.828, "dielectric_dependent_pbe0_with_vibrations": 5.563}, "cations": {"Mg": {"anions_around": 4.526, "median_bond_angstrom": 2.021}, "Y": {"anions_around": 6.214, "median_bond_angstrom": 2.282}}, "largest_force_left_ev_angstrom": 0.024, "structure_from_learned_potential": {"lattice_angstrom": [[11.454, 0.0, 0.0], [0.0, 11.454, 0.0], [0.0, 0.0, 11.454]], "sites_fractional": [["O", 0.9449, 0.7385, 0.4538], ["O", 0.6795, 0.5595, 0.4758], ["Mg", 0.0608, 0.0107, 0.6947], ["O", 0.2302, 0.9309, 0.7517], ["O", 0.2469, 0.496, 0.4628], ["Y", 0.6657, 0.4354, 0.8584], ["O", 0.5836, 0.6459, 0.1152], ["Y", 0.2795, 0.6645, 0.3609], ["O", 0.9802, 0.5115, 0.5358], ["Mg", 0.292, 0.0675, 0.6637], ["O", 0.4559, 0.571, 0.3014], ["Y", 0.1649, 0.3068, 0.8715], ["O", 0.4911, 0.3935, 0.9697], ["Y", 0.9712, 0.9437, 0.0217], ["O", 0.575, 0.805, 0.4855], ["Y", 0.5964, 0.6384, 0.6322], ["O", 0.8611, 0.2843, 0.6065], ["Y", 0.0803, 0.1759, 0.181], ["Y", 0.6158, 0.689, 0.3309], ["O", 0.5218, 0.3348, 0.4698], ["O", 0.1394, 0.7966, 0.2921], ["O", 0.4614, 0.3018, 0.1948], ["Y", 0.6954, 0.3677, 0.5527], ["Mg", 0.8754, 0.8617, 0.5673], ["Y", 0.7764, 0.2015, 0.0481], ["Mg", 0.8281, 0.6964, 0.7879], ["O", 0.4292, 0.9748, 0.5964], ["O", 0.5903, 0.1354, 0.9827], ["Y", 0.7724, 0.9523, 0.816], ["O", 0.1301, 0.0316, 0.0707], ["Y", 0.9831, 0.6999, 0.2573], ["Y", 0.7627, 0.724, 0.0822], ["Y", 0.9583, 0.5061, 0.9323], ["Mg", 0.0382, 0.6634, 0.6069], ["Mg", 0.0753, 0.7736, 0.8056], ["O", 0.8944, 0.8487, 0.1663], ["O", 0.3949, 0.8082, 0.2475], ["O", 0.6917, 0.1609, 0.4718], ["O", 0.9253, 0.6098, 0.0881], ["Mg", 0.3879, 0.505, 0.8848], ["O", 0.147, 0.2986, 0.3248], ["O", 0.0942, 0.1263, 0.8252], ["Y", 0.2407, 0.9108, 0.173], ["Mg", 0.9192, 0.4335, 0.674], ["O", 0.3441, 0.2139, 0.5962], ["O", 0.3777, 0.0116, 0.0626], ["O", 0.8906, 0.0451, 0.6903], ["Mg", 0.2086, 0.6591, 0.008], ["Mg", 0.8433, 0.1256, 0.5459], ["O", 0.7016, 0.3684, 0.273], ["Mg", 0.8478, 0.5954, 0.4533], ["O", 0.9015, 0.9869, 0.4464], ["O", 0.569, 0.2921, 0.7088], ["Mg", 0.6264, 0.1742, 0.8201], ["O", 0.9846, 0.3408, 0.1056], ["O", 0.9109, 0.8282, 0.8775], ["O", 0.7322, 0.6274, 0.9095], ["O", 0.4406, 0.1008, 0.3863], ["Y", 0.1589, 0.4354, 0.1576], ["Y", 0.8037, 0.9832, 0.2793], ["O", 0.2217, 0.2718, 0.0584], ["Y", 0.5668, 0.9719, 0.095], ["O", 0.5053, 0.786, 0.7406], ["O", 0.032, 0.8437, 0.6406], ["Y", 0.2388, 0.0209, 0.9144], ["O", 0.1495, 0.8178, 0.9756], ["Y", 0.5264, 0.1474, 0.5726], ["Mg", 0.2753, 0.5303, 0.6351], ["O", 0.2918, 0.4214, 0.7689], ["Y", 0.5473, 0.7091, 0.9078], ["Y", 0.5723, 0.4478, 0.1451], ["O", 0.9106, 0.0969, 0.1687], ["O", 0.1571, 0.064, 0.5522], ["Y", 0.0975, 0.914, 0.4464], ["O", 0.5254, 0.5548, 0.7944], ["Mg", 0.0905, 0.4357, 0.426], ["Mg", 0.9099, 0.1992, 0.7884], ["O", 0.1932, 0.6684, 0.6926], ["Mg", 0.399, 0.2988, 0.7323], ["O", 0.3375, 0.1766, 0.8441], ["Mg", 0.4315, 0.4748, 0.4449], ["O", 0.6574, 0.8621, 0.9692], ["O", 0.6716, 0.0986, 0.1961], ["O", 0.2446, 0.6094, 0.174], ["O", 0.7507, 0.499, 0.6927], ["Y", 0.3307, 0.7938, 0.6594], ["O", 0.6589, 0.8565, 0.2334], ["O", 0.7419, 0.4159, 0.0455], ["Y", 0.584, 0.2223, 0.3168], ["O", 0.747, 0.8004, 0.6733], ["O", 0.7629, 0.2655, 0.8611], ["O", 0.9912, 0.3579, 0.813], ["O", 0.9737, 0.6153, 0.7727], ["Y", 0.8581, 0.4512, 0.2009], ["O", 0.8565, 0.0691, 0.9367], ["O", 0.2784, 0.8218, 0.4761], ["Mg", 0.4127, 0.6617, 0.1482], ["O", 0.1865, 0.0386, 0.3072], ["O", 0.1446, 0.5008, 0.9723], ["Mg", 0.5851, 0.8955, 0.6399], ["O", 0.3766, 0.6528, 0.9759], ["O", 0.7942, 0.6291, 0.2796], ["O", 0.6319, 0.0427, 0.7129], ["Y", 0.4155, 0.222, 0.0307], ["O", 0.4188, 0.6065, 0.5653], ["Y", 0.4366, 0.9133, 0.4095], ["Y", 0.2593, 0.1766, 0.4255], ["O", 0.0281, 0.5139, 0.2888]]}, "structure_after_r2scan": {"lattice_angstrom": [[11.416, 0.075, 0.05], [0.075, 11.407, 0.032], [0.05, 0.032, 11.522]], "sites_fractional": [["O", 0.9455, 0.7382, 0.4534], ["O", 0.6821, 0.5588, 0.476], ["Mg", 0.0623, 0.0097, 0.6956], ["O", 0.2313, 0.9316, 0.7516], ["O", 0.2461, 0.4963, 0.4617], ["Y", 0.6654, 0.4357, 0.8593], ["O", 0.5835, 0.646, 0.1148], ["Y", 0.2788, 0.6656, 0.3604], ["O", 0.9808, 0.5111, 0.5362], ["Mg", 0.2914, 0.067, 0.6619], ["O", 0.4559, 0.5688, 0.2999], ["Y", 0.1653, 0.3067, 0.8737], ["O", 0.4896, 0.3948, 0.9715], ["Y", 0.9732, 0.9426, 0.0204], ["O", 0.5747, 0.8031, 0.4861], ["Y", 0.5958, 0.6375, 0.6319], ["O", 0.8632, 0.285, 0.6049], ["Y", 0.0804, 0.1765, 0.1813], ["Y", 0.615, 0.6875, 0.3302], ["O", 0.5236, 0.3346, 0.4704], ["O", 0.1382, 0.7987, 0.293], ["O", 0.4627, 0.3001, 0.1952], ["Y", 0.6957, 0.368, 0.5551], ["Mg", 0.8758, 0.8621, 0.5676], ["Y", 0.776, 0.2014, 0.0473], ["Mg", 0.827, 0.6956, 0.7878], ["O", 0.4294, 0.9745, 0.5948], ["O", 0.5905, 0.1361, 0.9828], ["Y", 0.773, 0.952, 0.8163], ["O", 0.1314, 0.0305, 0.072], ["Y", 0.9835, 0.7004, 0.2552], ["Y", 0.7624, 0.7252, 0.081], ["Y", 0.9573, 0.5057, 0.9324], ["Mg", 0.0382, 0.6623, 0.6061], ["Mg", 0.0731, 0.7703, 0.8045], ["O", 0.8935, 0.8491, 0.1645], ["O", 0.3951, 0.8064, 0.2502], ["O", 0.6934, 0.1593, 0.4719], ["O", 0.9255, 0.6096, 0.0876], ["Mg", 0.3865, 0.5062, 0.8844], ["O", 0.1456, 0.2984, 0.3245], ["O", 0.0933, 0.1248, 0.8273], ["Y", 0.2422, 0.9132, 0.1763], ["Mg", 0.9198, 0.4345, 0.6748], ["O", 0.3431, 0.215, 0.5968], ["O", 0.3791, 0.0107, 0.0631], ["O", 0.8913, 0.0451, 0.6907], ["Mg", 0.207, 0.6602, 0.0083], ["Mg", 0.8452, 0.1253, 0.5462], ["O", 0.701, 0.3701, 0.2717], ["Mg", 0.8499, 0.5952, 0.4513], ["O", 0.9026, 0.9876, 0.4458], ["O", 0.5676, 0.2922, 0.7088], ["Mg", 0.625, 0.1745, 0.8202], ["O", 0.9864, 0.3424, 0.1041], ["O", 0.9094, 0.8252, 0.8788], ["O", 0.7322, 0.6262, 0.9097], ["O", 0.4427, 0.1021, 0.3874], ["Y", 0.1578, 0.4359, 0.1578], ["Y", 0.8042, 0.9834, 0.2795], ["O", 0.222, 0.272, 0.0599], ["Y", 0.5688, 0.9735, 0.0955], ["O", 0.5042, 0.7855, 0.7403], ["O", 0.0327, 0.8435, 0.6397], ["Y", 0.2398, 0.02, 0.9147], ["O", 0.1464, 0.8181, 0.9709], ["Y", 0.5273, 0.1478, 0.572], ["Mg", 0.2758, 0.529, 0.6339], ["O", 0.2909, 0.4227, 0.77], ["Y", 0.5473, 0.7101, 0.9079], ["Y", 0.5715, 0.4473, 0.1447], ["O", 0.9112, 0.0974, 0.1686], ["O", 0.1567, 0.0651, 0.5522], ["Y", 0.0974, 0.915, 0.4472], ["O", 0.5248, 0.5561, 0.7954], ["Mg", 0.0899, 0.4355, 0.4256], ["Mg", 0.9111, 0.1987, 0.7881], ["O", 0.1932, 0.6677, 0.6913], ["Mg", 0.3971, 0.2981, 0.7321], ["O", 0.337, 0.1793, 0.8476], ["Mg", 0.4311, 0.4738, 0.4441], ["O", 0.6569, 0.8625, 0.9687], ["O", 0.6729, 0.0998, 0.1955], ["O", 0.2416, 0.6115, 0.1742], ["O", 0.7496, 0.4983, 0.6938], ["Y", 0.3305, 0.7929, 0.6577], ["O", 0.658, 0.8575, 0.2346], ["O", 0.7424, 0.4145, 0.0448], ["Y", 0.5863, 0.2233, 0.3183], ["O", 0.7475, 0.8011, 0.6736], ["O", 0.7622, 0.2642, 0.8598], ["O", 0.9915, 0.3576, 0.8131], ["O", 0.9727, 0.6128, 0.77], ["Y", 0.8571, 0.4521, 0.1996], ["O", 0.8556, 0.067, 0.9373], ["O", 0.2785, 0.8216, 0.4759], ["Mg", 0.4118, 0.6621, 0.1479], ["O", 0.1896, 0.0402, 0.3085], ["O", 0.1443, 0.5014, 0.9724], ["Mg", 0.5854, 0.8949, 0.6408], ["O", 0.3756, 0.6545, 0.9766], ["O", 0.7948, 0.6305, 0.2788], ["O", 0.6306, 0.0425, 0.7137], ["Y", 0.4153, 0.2222, 0.032], ["O", 0.4197, 0.6041, 0.5645], ["Y", 0.4377, 0.9136, 0.41], ["Y", 0.2596, 0.1781, 0.4258], ["O", 0.0249, 0.5128, 0.2893]]}, "run_times": ["r²SCAN and HSE06 on the channel's crystal in our DFT code (4 atoms): 11 s on 16 vCPUs (Intel Xeon).", "melt, quench and vibrations of the glass with PET-MAD, 6 runs (108 atoms): 1,832 to 1,926 s each on 4 vCPUs (AMD EPYC).", "r²SCAN relaxation of the glass in our DFT code, 6 runs (108 atoms): 109 to 269 s each on 16 vCPUs (AMD EPYC, Intel Xeon).", "levels of the glass in our DFT code, once with HSE06 and twice with dielectric-dependent PBE0, 6 runs (108 atoms): 342 to 834 s each on 16 vCPUs (AMD EPYC, Intel Xeon).", "melt and quench of the insulator on the channel with PET-MAD, 10 runs (292 atoms): 548 to 1,705 s each on 16 vCPUs (AMD EPYC, Intel Xeon).", "r²SCAN relaxation of the stack in our DFT code, 10 runs (382 atoms): 461 to 1,445 s each on 16 vCPUs (Intel Xeon)."]}